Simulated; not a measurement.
{"formula": "NdEr3S6", "space_group": "P2_1/m", "property": "point defect", "of": {"defect": "interstitial S"}, "method": {"name": "r²SCAN supercell at one k-point, searched from several starting structures in PBEsol, corrected for its size, and set against HSE06's band edges", "program": "VASP 6.6.1, with our DFT code for the band edges and the permittivity, and pydefect 0.10.1 for the correction"}, "notes": ["Charges from 0 to −2 were calculated, in a supercell of 60 atoms whose images lie 11.0 Å apart. There, at one mean-value k-point, away from Γ, VASP relaxed nine defect structures with PBEsol, and then, with r²SCAN, the best at each charge that the defect held. A relaxation stops, often at its first step in the second functional, once it is predicted to gain under 4 meV more in the first or 8 meV in the second, and that gain is counted. One that runs out of steps may have up to 50 meV left. The size correction (after Kumagai and Oba) uses a static permittivity of 14.3 to 16.9 by axis.", "Only its likeliest places were calculated, so a lower one may have been missed. Only the nearest neighbours are listed, so longer bonds may be left out.", "The remaining notes are on the crystal's structure and ground state.", "Nd and Er are calculated as trivalent, with their 4f electrons held in the core, so those moments and levels are left out. Their PAW files are pslibrary's, regenerated with an added f projector that was set by agreement with VASP.", "The gap in r²SCAN is typically 20 to 30% too narrow, by our tests."], "structure": {"cell": {"a": 10.992, "b": 3.952, "c": 11.262, "beta": 108.85}, "sites": [["Nd", "2e", 0.0492, 0.25, 0.1952], ["Er", "2e", 0.1614, 0.25, 0.5868], ["Er", "2e", 0.4412, 0.25, 0.3328], ["Er", "2e", 0.6801, 0.25, 0.0019], ["S", "2e", 0.1186, 0.25, 0.9635], ["S", "2e", 0.3944, 0.25, 0.5584], ["S", "2e", 0.4777, 0.25, 0.1117], ["S", "2e", 0.7343, 0.25, 0.7719], ["S", "2e", 0.8027, 0.25, 0.2513], ["S", "2e", 0.9182, 0.25, 0.5932]], "relaxed_in": "r²SCAN", "starting_structure": "a calculated one from the Materials Project"}, "values": {"host_band_gap_eV": 1.8, "stable_charges": [0], "further_charges_may_be_stable": true, "transition_levels": [], "formation_energy_with_fermi_level_at_valence_band_top_eV": {"0": 1.16, "-1": 3.6, "-2": 5.4}, "formation_energy_with_fermi_level_in_mid_gap_eV": 1.16, "growth_for_these_energies": {"favours_the_defect": "most", "chemical_potentials_from_elements_at_0_K_eV": {"S": 0.0}, "in_equilibrium_with": ["elemental S"]}, "opposite_growth": {"chemical_potentials_from_elements_at_0_K_eV": {"S": -2.04}, "in_equilibrium_with": ["solid Er₂S₃ (structure by analogy)", "solid Nd₄Er₁₁S₂₂ from the Materials Project"], "adds_to_formation_energy_eV": 2.04}}, "ground_state": {"method": "r²SCAN", "program": "our DFT code", "energy_above_hull_meV_per_atom": 0, "magnetic_order_without_4f_moments": "none"}, "notes_on_the_results": {"notes": ["Aligned by the mean electrostatic potential, HSE06's valence-band top lies 0.36 eV below r²SCAN's, and its conduction-band bottom 0.11 eV above r²SCAN's, whose gap is 1.33 eV with the supercell's settings. The 4f electrons of Nd and Er are held in the core, so any band edge, level or trapping that they would bring is left out. Unless it is said below, a deep level stays put while those edges move, so its depth changes by that edge's shift.", "The defect is neutral at every Fermi level, with no level in the gap. No negative state was found to be stable in the gap (though the crossing (0/−2) lies only 0.32 eV inside the conduction band).", "At a charge of 0, it has 1 S at 2.10 Å, and one S atom has moved 1.0 Å away from it.", "At a charge of −2 it or the atoms near it can rearrange, but the best such structure that was found misses being stable by 0.64 eV where it comes nearest: it has 3 Er at 2.54 to 2.58 Å and 4 S at 2.88 to 2.99 Å.", "No run was made at a positive charge, since the search stops where PBEsol shows no level of the defect's own for more holes, so such a state isn't ruled out."], "on_the_method": {"known_error": "This sort of defect wasn't checked systematically, but donors' levels deeper than 0.1 eV were 0.4 eV from measured ones on average, and anion vacancies' 0.6 eV; formation energies were 0.5 eV off for Schottky and Frenkel pairs, nearly all in halides, and a like calculation of neutral oxygen vacancies was 0.8 eV off."}}, "run_times": {"this_property": ["Our DFT code, r²SCAN single point (20 atoms, 24 k-points): 19 s on 4 vCPUs (Intel Xeon).", "Our DFT code, HSE06 single point (20 atoms, 48 k-points): 1.9 min on 32 vCPUs (AMD EPYC).", "Our DFT code, r²SCAN single point with band energies (20 atoms, 48 k-points, bands at 4 k-points): 24 s on 4 vCPUs (Intel Xeon).", "Our DFT code, r²SCAN DFPT Γ-point phonons, permittivity and Born charges with their ground state (20 atoms, 48 k-points, 336-point k-mesh for the field's response in a reduced basis): 34 min on 16 vCPUs (Intel Xeon).", "pydefect, finite-size charge corrections, 6 runs: 1 to 3 s each on 4 vCPUs (AMD EPYC), summing to 14 s.", "Its runs, timed or not, include those on the perfect crystal, and any on an element, but not those behind its hull of competing phases."]}}